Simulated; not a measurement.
{"material": "amorphous Hf₆₁Ta₁₇Zr₁₇Pb₅ oxide", "nominal_atomic_percent": {"Hf": 20.1, "O": 67.05, "Pb": 1.65, "Ta": 5.6, "Zr": 5.6}, "how_its_cells_were_made": "The learned potential PET-MAD-S 1.6 cooled 6 melts of about 100 atoms (starting temperature 4300 to 4500 K) at 95 to 98 K/ps, with its pressure corrected to DFT's, to 45% of their starting temperature, and then to 300 K in a few ps. VASP, in r²SCAN+rVV10 without spin, then relaxed each glass's atoms and volume at 0 K. Springs kept the hot anions from pairing. So fast a quench leaves more disorder than a real glass has, and the composition may really crystallise or unmix.", "cell": "Number 3 of 6. One cell's values scatter about the glass's.", "atoms_in_the_cell": {"Hf": 20, "O": 67, "Pb": 2, "Ta": 6, "Zr": 5}, "structure": {"method": "A learned potential's quench, last relaxed in r²SCAN+rVV10 by our DFT code.", "cubic_cell_side_angstrom": 10.863, "positions_angstrom": {"Hf": [[0.61, 9.01, 7.73], [0.45, 7.24, 0.21], [3.46, 9.96, 5.6], [7.08, 1.72, 1.97], [6.8, 10.36, 4.37], [5.08, 9.31, 0.84], [5.91, 2.48, 6.4], [8.86, 9.42, 9.7], [0.89, 5.64, 8.19], [6.76, 4.13, 10.72], [2.18, 9.65, 2.42], [6.06, 0.84, 9.88], [8.46, 4.56, 7.01], [9.62, 3.51, 3.29], [7.94, 7.15, 2.08], [8.69, 6.33, 9.53], [3.67, 8.7, 8.89], [3.55, 4.71, 5.57], [4.43, 7.34, 3.79], [6.66, 4.48, 3.69]], "O": [[7.08, 8.84, 6.13], [8.86, 10.36, 5.28], [2.0, 9.68, 8.91], [0.01, 3.69, 7.73], [7.29, 2.2, 10.78], [1.0, 6.04, 1.74], [8.41, 4.23, 9.45], [4.2, 7.81, 10.67], [4.41, 2.12, 10.7], [7.75, 2.73, 3.74], [7.11, 5.72, 8.11], [3.14, 5.59, 3.72], [1.49, 7.31, 7.19], [1.5, 3.38, 0.76], [9.28, 7.57, 0.51], [4.91, 3.41, 4.51], [2.5, 2.83, 5.05], [9.31, 2.29, 1.63], [7.62, 0.05, 8.91], [4.9, 10.05, 9.74], [0.98, 0.8, 1.3], [10.4, 1.4, 6.42], [3.85, 8.45, 2.2], [7.96, 6.48, 5.82], [9.44, 10.52, 0.45], [2.6, 0.27, 3.89], [1.69, 4.92, 6.3], [7.51, 8.62, 3.62], [10.4, 8.07, 9.28], [5.26, 1.79, 8.27], [1.97, 6.86, 9.69], [4.4, 9.08, 7.08], [0.73, 4.08, 3.52], [3.39, 10.83, 1.22], [10.65, 5.44, 10.06], [10.44, 8.58, 5.82], [3.21, 2.6, 2.32], [4.78, 6.41, 5.65], [10.56, 1.6, 3.84], [2.58, 4.49, 8.98], [7.84, 2.57, 7.38], [5.03, 9.28, 4.41], [2.3, 1.86, 9.55], [1.54, 10.28, 6.28], [9.77, 6.02, 7.69], [5.06, 4.33, 9.69], [6.77, 8.46, 1.12], [1.26, 8.81, 0.96], [6.24, 3.64, 1.82], [6.16, 0.2, 0.94], [8.43, 5.09, 2.81], [7.38, 5.91, 0.34], [7.63, 8.04, 8.94], [6.81, 0.73, 5.98], [4.59, 6.85, 8.39], [9.83, 10.22, 8.1], [5.57, 1.02, 3.38], [4.24, 3.62, 7.12], [8.21, 0.22, 2.84], [6.82, 4.22, 5.77], [9.66, 4.05, 5.32], [6.06, 6.37, 3.07], [0.09, 9.97, 3.14], [2.53, 8.48, 4.32], [3.58, 5.22, 1.1], [9.5, 7.33, 3.57], [4.29, 0.99, 5.74]], "Pb": [[0.84, 6.85, 4.7], [10.34, 3.04, 9.93]], "Ta": [[3.8, 1.78, 3.99], [10.02, 0.47, 2.02], [2.1, 4.61, 2.13], [3.79, 2.97, 8.97], [8.67, 8.08, 5.13], [2.58, 1.67, 0.63]], "Zr": [[3.76, 5.94, 10.1], [6.21, 7.25, 7.16], [0.53, 3.16, 5.83], [8.55, 0.67, 7.09], [10.85, 10.75, 5.03]]}}, "density": {"method": "The volume that VASP's r²SCAN+rVV10 gave after the learned potential's quench.", "known_error": "It was 4% from the measured density (root mean square) in 45 oxide glasses and dense films.", "g_per_cm3": 8.55}, "thermal_conductivity": {"method": "Calculated by the harmonic theory of Allen and Feldman, in r²SCAN+rVV10 without spin, by our plane-wave PAW DFT code. That relaxed the cell's atoms again at its volume, to 0.003 eV/Å, and found its force constants by perturbation theory, at 500 eV and Γ. They were interpolated to 4×4×4 wavevectors, with the long-ranged forces of the Born charges. A mode's diffusivity sums its couplings to the others by the heat flux, and we gave that sum's delta function a Gaussian's standard deviation of 1.1 meV, which is four spacings of the lower half of the modes. The modes have Bose–Einstein statistics, and the structure is frozen at every temperature. Anharmonicity, the long free paths of sound waves, any electrons' heat and a film's interfaces are left out.", "known_error": "It usually reads low, and it failed its check on films. For about 55 bulk oxide glasses at room temperature, it gave a median 0.8 of the measured value, and 0.65 to 1.1 for eight in ten. About a quarter of those were measured as diffusivities, which we multiplied by our own heat capacities. For 19 oxide and nitride films the median was 0.8 too, but that range was 0.5 to 1.6, and it predicted the changes between one laboratory's films no better than assuming none. In–Zn and In–Ga–Zn oxides read 0.45 to 0.75, and no oxide of Hf or Zr could be checked. Other temperatures are nearly unchecked, and the cold values can be much lower still, as Si₃N₄'s was at 100 K.", "at_300_k_w_per_m_k": 0.782, "along_x_y_and_z_at_300_k_w_per_m_k": [0.773, 0.795, 0.778], "by_temperature_w_per_m_k": {"100 K": 0.383, "150 K": 0.529, "200 K": 0.641, "250 K": 0.723, "300 K": 0.782, "400 K": 0.856, "500 K": 0.897, "600 K": 0.922}}, "dielectric_response": {"method": "Perturbation theory in r²SCAN+rVV10 by our DFT code, on a shifted 2×2×2 mesh, with the ions' part from the harmonic modes at Γ. One soft mode can dominate that part in a cell.", "known_error": "These weren't themselves checked against measurements. In 356 oxide cells both constants were a median 2% above those of a method in VASP, whose static constant erred by about 25% against measured oxides. That one was 1.6 to 1.8 times too high for five of nine films with much La or Zr, and only 0.4 to 0.6 of the four highest measured constants, those of Nb₂O₅, SrTa₂O₆, LaLuO₃ and a bismuth borate.", "electronic_dielectric_constant": 4.51, "static_dielectric_constant": 23.8, "mean_born_charges_e": {"Hf": 5.12, "O": -2.56, "Pb": 3.24, "Ta": 6.1, "Zr": 5.22}}, "run_times": ["r²SCAN+rVV10 relaxation, perturbation theory with a field and Allen–Feldman sums in our DFT code (100 atoms): 842 s on 16 vCPUs (AMD EPYC)."]}